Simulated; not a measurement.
{"formula": "Ba2HgBr6", "space_group": "P2_1/c", "property": "orbital make-up of the electronic states", "method": {"name": "r²SCAN+rVV10, with Löwdin's projections of the states", "program": "our DFT code", "known_error": "In our tests on 61 crystals, our DFT code and VASP agreed within 0.05 eV on a centre and 1 point on a share nine times in ten, but another choice of orbitals often changes a share by 10 to 60% of itself, and typically moves a centre by 0.1 eV, or by 0.3 for an early metal's d and 0.7 for a metal's p."}, "notes": ["Our DFT code projects the states on free atoms' orbitals, made orthogonal by Löwdin's method, and our own script averages over energy, so counts and shares are approximate.", "A shell's centre is the mean energy of the middle 80% of its filled states, over all its element's atoms, and its marks are the means around their 10% and 90% points. Its count includes its share of the bonds, so a formally empty shell has one too.", "Energies are from the valence-band top, and states are counted down to −17 eV. A shell may have gaps between its marks, so its centre is a mean and needn't be a level. Weight in a distant band can pull a mark far out, and the centre too.", "The shares of the highest filled and the lowest empty state are means over any states that are degenerate with them. Those within 0.3 eV can differ, since a flatter band nearby can outweigh that state.", "The empty d shell of Ba is projected on for the shares, and not for the counts.", "The d shell of Ba is wide enough to take in part of the neighbours' states, so its weight in the filled states can be too high.", "These states are calculated without spin–orbit coupling, which would split Ba 5p, Br 4p and Hg 5d.", "The remaining notes are on the crystal's structure and ground state.", "The gap of a halide in r²SCAN+rVV10 is typically 25 to 35% too narrow, by our tests."], "caution": "Some of these results are doubtful; see the notes after them.", "structure": {"cell": {"a": 6.928, "b": 8.605, "c": 11.965, "beta": 123.88}, "sites": [["Ba", "4e", 0.2993, 0.1148, 0.7443], ["Hg", "2a", 0, 0, 0], ["Br", "4e", 0.1589, 0.0207, 0.2582], ["Br", "4e", 0.2067, 0.6848, 0.0516], ["Br", "4e", 0.4029, 0.1721, 0.0534]], "relaxed_in": "r²SCAN+rVV10", "starting_structure": "a calculated one from the Alexandria database"}, "values": {"filled_shells": {"Ba 5p": {"electrons_per_atom": 6.0, "centre_eV": -11.56, "lower_mark_eV": -11.9, "upper_mark_eV": -11.4}, "Hg 5d": {"electrons_per_atom": 10.0, "centre_eV": -5.66, "lower_mark_eV": -6.0, "upper_mark_eV": -4.6}, "Br 4p": {"electrons_per_atom": 5.7, "centre_eV": -1.49, "lower_mark_eV": -3.0, "upper_mark_eV": -0.5}}, "shares_within_0.3_eV_of_the_valence_band_top_percent": {"Br 4p": 90, "Hg 5d": 8, "Ba 5d": 1, "the rest": 1}, "shares_within_0.3_eV_of_the_conduction_band_bottom_percent": {"Br 4p": 37, "Ba 5d": 3, "Hg 5d": 1, "the rest": 60}, "shares_of_the_highest_filled_state_percent": {"Br 4p": 88, "Hg 5d": 10, "Ba 5d": 1, "the rest": 1}, "shares_of_the_lowest_empty_state_percent": {"Br 4p": 33, "Ba 5d": 2, "Hg 5d": 1, "the rest": 65}}, "ground_state": {"method": "r²SCAN+rVV10", "program": "our DFT code", "energy_above_hull_meV_per_atom": 14, "magnetic_order": "none"}, "notes_on_the_results": {"notes": ["The highest energy at which Ba 5p holds most of the states is −11.23 eV, and the next band begins 5.15 eV above that.", "The rest of the states lies in shells that aren't named, such as most elements' outer s, or in no orbital, as between the atoms. At the conduction-band bottom it is so large that the named shells are a poor description. Most metals' empty p shells aren't projected on, so their neighbours' counts and shares take in part of that weight."]}, "run_times": {"this_property": ["Our DFT code, r²SCAN+rVV10 single point with density of states, 2 runs (18 atoms, 36 k-points, 336-point k-mesh for the density of states): 71 to 80 s each on 16 vCPUs (Intel Xeon).", "Of these, the runs added for the analysis of the shells (methods run: r²SCAN+rVV10) used 19 vCPU-minutes.", "Of these, the runs added for the analysis of the band edges (methods run: r²SCAN+rVV10) used 21 vCPU-minutes.", "A calculation may also rest on runs that weren't added for it."]}}